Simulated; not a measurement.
{"formula": "Ba4Pt", "space_group": "Cmce", "property": "magnetic ground state among collinear orders", "method": {"name": "r²SCAN+rVV10", "program": "dft", "known_error": "On metals with no moment on V to Ni or in an f shell in our tests, it told rightly whether a magnet has a net moment or is an antiferromagnet in 4 of 7, gave moments to 7 of 18 that have no magnetic order, and made weak magnets' moments several times too large. Its competing phases and elements may have used any of our builds. Put on one zero, their energies agreed within 0.13 meV per atom in nine of ten, but about one magnetic run in fifty ended in another state."}, "notes": ["The values with spin–orbit coupling rest on a further run, with no atom moved and the spins started along c. All the others leave it out.", "r²SCAN+rVV10 can give a metal moments that are too large, or that the real one lacks, and can choose the wrong order."], "caution": "Some of these results are doubtful; see the notes after them.", "values": {"magnetic_order": "ferromagnetic", "kind_of_order_is_decided_in_this_method": false, "net_moment_μB_per_formula_unit": 0.32, "magnetisation_T": 0.014, "spin_polarisation_at_fermi_level_percent": -7, "with_spin_orbit": {"net_spin_moment_μB_per_formula_unit": 0.19}, "without_it_on_the_same_k_points": {"net_spin_moment_μB_per_formula_unit": 0.17}, "list_of_orders": [{"order": "parallel spins", "energy_meV_per_magnetic_atom": 0}, {"order": "no moments", "energy_meV_per_magnetic_atom": 42}]}, "structure": {"cell": {"a": 8.918, "b": 15.802, "c": 7.457}, "sites": [["Ba", "8e", 0.25, 0.0771, 0.25], ["Ba", "8f", 0, 0.1643, 0.7805], ["Pt", "4a", 0, 0, 0]], "relaxed_in": "r²SCAN+rVV10", "starting_structure": "a calculated one from the Alexandria database"}, "ground_state": {"method": "r²SCAN+rVV10", "program": "dft", "energy_above_hull_meV_per_atom": 0}, "notes_on_the_results": {"notes": ["By their coarse meshes of k-points, the list's energies can be several meV off.", "The polarisation is averaged over about 0.1 eV, and is negative since it favours the minority spin.", "The magnetic order is undecided, since no order with opposed spins was tried. The values are for parallel spins. The moment lies between the atoms.", "This is the lowest state found from two collinear starts. The list's distances and energies, per Pt, are from rougher runs with fewer k-points, on the structure relaxed from parallel spins. With the two compared states relaxed and with the full k-points, the best other state lies 44 meV per Pt higher. Most of the moment lies outside the spheres of the atoms that count as magnetic, so these energies aren't couplings between those atoms' spins.", "Its states at the Fermi level have no value with spin–orbit coupling, since the ground state and the further runs with it and without it don't all have the same net moment, which may or may not be the coupling's doing."]}}